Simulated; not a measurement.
{"formula": "Sr5Si2P", "space_group": "I4/mcm", "property": "electric field gradients and quadrupole couplings", "method": {"name": "r²SCAN", "program": "dft", "known_error": "In our tests on 74 crystals, none a known magnet or with a U, 83 quadrupole couplings lay typically 10% from the measured ones, but small ones can be far off, and in four salts with nearly degenerate d orbitals Fe's Mössbauer splittings were mostly 1.6 to 3 times too large."}, "notes": ["The gradients are for atoms at rest. Vzz is the tensor's principal value of largest size. A coupling is the size of eQVzz/h, for the isotope's tabulated quadrupole moment Q (Stone, IAEA, INDC(NDS)-0833, 2021). A site's number counts its element's sites in the structure's order.", "The gradients are those of the magnetic state, whose order, uneven filling of the orbitals or slight distortion can give a site a gradient or an asymmetry that the structure's symmetry forbids. Where it makes a site's atoms differ, the largest is given. An NQR line leaves out the hyperfine field of that order, which would split it."], "caution": "Some of these results are doubtful; see the notes after them.", "values": {"sites": {"Sr1": {"Vzz_1e21_V_per_m2": 12.3, "asymmetry": 0.0, "Vzz_axis": "along c", "isotope": "87Sr", "quadrupole_coupling_size_MHz": 90.9, "highest_NQR_line_MHz": 15.1}, "Sr2": {"Vzz_1e21_V_per_m2": 2.22, "asymmetry": 0.21, "Vzz_axis": "at 53° to its shortest bond (to Si)", "isotope": "87Sr", "quadrupole_coupling_size_MHz": 16.3, "highest_NQR_line_MHz": 2.71}, "Si": {"Vzz_1e21_V_per_m2": 3.62, "asymmetry": 0.36}, "P": {"Vzz_1e21_V_per_m2": 1.37, "asymmetry": 0.0}}}, "structure": {"cell": {"a": 8.074, "c": 15.182}, "sites": [["Sr", "4c", 0, 0, 0], ["Sr", "16l", 0.1756, 0.6756, 0.1447], ["Si", "8h", 0.3909, 0.8909, 0], ["P", "4a", 0, 0, 0.25]], "relaxed_in": "r²SCAN", "starting_structure": "a calculated one, made by putting other elements into a structure from the Materials Project or the Crystallography Open Database and relaxing it with the learned potential PET-OMat"}, "ground_state": {"method": "r²SCAN", "program": "dft", "energy_above_hull_meV_per_atom": 31, "magnetic_order": "ferromagnetic", "kind_of_order_is_decided_in_this_method": false}, "notes_on_the_results": {"notes": ["At Si and P, a coarser mesh of k-points may change the gradient by up to a quarter, or by 0.04 × 10²¹ V/m² where it is small.", "The remaining notes are on the crystal's structure and ground state.", "The magnetic order is undecided, since a rougher run with opposed spins, which are slight within the atomic spheres, ended near or below parallel spins and wasn't followed up. DFT often gives a metal weak moments that the real one lacks, so this one's may not be real."]}, "run_times": {"this_property": ["r²SCAN single point with electric field gradients, 2 runs (16 atoms, spin-polarised): 26 s (200 k-points) and 48 s (432 k-points) on 16 vCPUs (AMD EPYC)."]}}